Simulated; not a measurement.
{"formula": "C15H14BrN3O2S", "space_group": "P-1", "property": "relaxed structure and formation energy", "method": {"name": "r²SCAN+rVV10", "program": "dft", "known_error": "On molecular and organic crystals with hydrogen in our tests, none with a Hubbard U, it put 14 formation energies 0.1 eV per atom below their measured enthalpies, and made volumes 5% too small, on average. Its competing phases and elements may have used any of our builds. Put on one zero, their energies agreed within 0.13 meV per atom in nine of ten, but about one magnetic run in fifty ended in another state."}, "notes": ["The hull is built from a list of measured and predicted phases of these elements, in the same method. Most of those were relaxed by a learned potential and then loosely by DFT, which in a few left the potential's cell as it was.", "The formation energy leaves out zero-point energy, which matters with so much hydrogen, and in our tests those of compounds rich in N–H bonds lay 0.06 to 0.19 eV per atom below their measured enthalpies.", "The cohesive energy is relative to free atoms, and not to free molecules.", "An organic compound can lie far above the hull and still keep, since its bonds change only over high barriers.", "The groups are judged by their atoms' distances, and leave out bonds to metals.", "A label such as C1 counts that element's sites, in the structure's order.", "The formation energy is relative to graphite, H₂ molecules, O₂ molecules, N₂ molecules, orthorhombic S₈ and solid Br₂.", "Our list of phases has no other structure of this formula, so none was compared.", "In a crystal of molecules, the gap in r²SCAN+rVV10 was typically 35 to 45% narrower than by G₀W₀ in our tests."], "structure": {"cell": {"a": 6.078, "b": 10.53, "c": 12.342, "alpha": 99.91, "beta": 91.29, "gamma": 106.11}, "sites": [["C", "2i", 0.0029, 0.2585, 0.0542], ["C", "2i", 0.079, 0.1125, 0.894], ["C", "2i", 0.0893, 0.858, 0.1697], ["C", "2i", 0.1229, 0.169, 0.0063], ["C", "2i", 0.1545, 0.7111, 0.0109], ["C", "2i", 0.2066, 0.7692, 0.1225], ["C", "2i", 0.2576, 0.5187, 0.3573], ["C", "2i", 0.2787, 0.8898, 0.3464], ["C", "2i", 0.2998, 0.5834, 0.4667], ["C", "2i", 0.2996, 0.1388, 0.0684], ["C", "2i", 0.3353, 0.2777, 0.5753], ["C", "2i", 0.3764, 0.3454, 0.6844], ["C", "2i", 0.405, 0.8035, 0.6741], ["C", "2i", 0.4196, 0.5537, 0.2815], ["C", "2i", 0.502, 0.6865, 0.5], ["H", "2i", 0.0419, 0.3047, 0.1404], ["H", "2i", 0.1001, 0.4381, 0.3319], ["H", "2i", 0.1361, 0.9856, 0.7708], ["H", "2i", 0.1797, 0.5537, 0.5274], ["H", "2i", 0.1776, 0.1981, 0.5486], ["H", "2i", 0.2215, 0.7837, 0.353], ["H", "2i", 0.2487, 0.3185, 0.7429], ["H", "2i", 0.282, 0.9517, 0.427], ["H", "2i", 0.3311, 0.7424, 0.1711], ["H", "2i", 0.301, 0.2461, 0.3485], ["H", "2i", 0.4036, 0.0817, 0.0224], ["H", "2i", 0.3866, 0.5017, 0.1964], ["H", "2i", 0.3738, 0.8902, 0.8315], ["H", "2i", 0.4497, 0.9138, 0.3156], ["O", "2i", 0.1185, 0.9211, 0.2762], ["O", "2i", 0.1988, 0.0304, 0.8468], ["N", "2i", 0.3426, 0.1825, 0.1729], ["N", "2i", 0.472, 0.8432, 0.7829], ["N", "2i", 0.4516, 0.2489, 0.3881], ["S", "2i", 0.1603, 0.8284, 0.6263], ["Br", "2i", 0.2932, 0.5759, 0.9517]], "relaxed_in": "r²SCAN+rVV10", "before_relaxation": {"source": "a measured one from the Crystallography Open Database", "space_group": "P-1", "cell": {"a": 6.105, "b": 11.033, "c": 12.43, "alpha": 101.17, "beta": 91.32, "gamma": 104.76}, "sites": [["C", "2i", 0.0115, 0.2601, 0.0534], ["C", "2i", 0.0797, 0.1125, 0.8964], ["C", "2i", 0.0856, 0.8588, 0.1673], ["C", "2i", 0.1274, 0.1704, 0.0066], ["C", "2i", 0.1446, 0.7114, 0.0112], ["C", "2i", 0.1985, 0.7702, 0.1213], ["C", "2i", 0.2513, 0.5295, 0.3527], ["C", "2i", 0.2722, 0.8963, 0.3467], ["C", "2i", 0.2884, 0.589, 0.462], ["C", "2i", 0.3045, 0.1418, 0.0697], ["C", "2i", 0.3475, 0.2936, 0.5708], ["C", "2i", 0.3852, 0.3554, 0.6802], ["C", "2i", 0.398, 0.7983, 0.6748], ["C", "2i", 0.4137, 0.5565, 0.2815], ["C", "2i", 0.4879, 0.6782, 0.5002], ["H", "2i", 0.0406, 0.2996, 0.1274], ["H", "2i", 0.1133, 0.4701, 0.3272], ["H", "2i", 0.144, 0.993, 0.787], ["H", "2i", 0.177, 0.5683, 0.5101], ["H", "2i", 0.2107, 0.2331, 0.5456], ["H", "2i", 0.2241, 0.8073, 0.35], ["H", "2i", 0.2726, 0.3367, 0.7282], ["H", "2i", 0.2761, 0.9477, 0.4188], ["H", "2i", 0.3079, 0.7503, 0.1629], ["H", "2i", 0.347, 0.26, 0.354], ["H", "2i", 0.3881, 0.0886, 0.034], ["H", "2i", 0.3883, 0.5155, 0.2078], ["H", "2i", 0.389, 0.88, 0.8232], ["H", "2i", 0.4211, 0.915, 0.3203], ["O", "2i", 0.1158, 0.9245, 0.2735], ["O", "2i", 0.1957, 0.0284, 0.8499], ["N", "2i", 0.3486, 0.1872, 0.1722], ["N", "2i", 0.467, 0.8403, 0.782], ["N", "2i", 0.4682, 0.2614, 0.3863], ["S", "2i", 0.1612, 0.8283, 0.6271], ["Br", "2i", 0.2863, 0.5812, 0.9517]]}}, "values": {"formation_energy_eV_per_atom": -0.087, "energy_above_hull_meV_per_atom": 284, "cohesive_energy_eV_per_atom": 4.89, "band_gap_eV": 2.36, "gap_is_direct": false, "least_direct_gap_eV": 2.39, "density_g_per_cm3": 1.69, "volume_Å3_per_atom": 10.35, "magnetic_order": "none", "covalent_groups_of_non_metals_per_formula_unit": {"C15H14BrN3O2S": 1}, "dimensions_of_bonding": 0, "is_polar": false, "nearest_neighbours_Å": {"H–O": 0.99, "H–N": 1.02, "C–H": 1.08, "C–N": 1.29, "C–O": 1.35, "C–C": 1.37, "C–S": 1.69, "C–Br": 1.9}, "neighbours": {"C1, C6, C7, C9, C11, C12 and C14": "1 H at 1.08 to 1.09 Å and 2 C at 1.37 to 1.41 Å (C–C–C 118 to 120°)", "C2 and C3": "1 O at 1.35 Å and 2 C at 1.39 to 1.41 Å", "C4": "3 C (1 at 1.40, 1 at 1.41 and 1 at 1.44 Å)", "C5": "2 C at 1.37 and 1.40 Å (123° apart) and 1 Br at 1.90 Å", "C8": "3 H at 1.09 Å and 1 O at 1.43 Å", "C10": "1 H at 1.09 Å, 1 N at 1.29 Å and 1 C at 1.44 Å (N–C–C 122°)", "C13": "2 N at 1.34 and 1.35 Å (115° apart) and 1 S at 1.69 Å", "C15": "2 C at 1.39 Å and 1 N at 1.42 Å", "H1, H2, H4, H5, H6, H7, H8, H9, H11, H12 and H14": "1 C at 1.08 to 1.09 Å", "H3": "1 O at 0.99 Å, facing 1 S at 2.25 Å (O–H···S 145°)", "H10": "1 N at 1.02 Å, facing 1 S at 2.73 Å (N–H···S 140°), with 1 N to the side at 2.20 Å (N–H···N 105°)", "H13": "1 N at 1.02 Å, facing 1 O at 2.03 Å (N–H···O 146°)", "O1": "2 C at 1.35 and 1.43 Å (117° apart)", "O2": "1 H at 0.99 Å and 1 C at 1.35 Å", "N1": "1 C at 1.29 Å and 1 N at 1.35 Å (C–N–N 115°)", "N2": "1 H at 1.02 Å, 1 N at 1.35 Å and 1 C at 1.35 Å (N–N–C 122°)", "N3": "1 H at 1.02 Å and 2 C at 1.34 and 1.42 Å (C–N–C 126°)", "S": "1 C at 1.69 Å", "Br": "1 C at 1.90 Å"}, "lowest_mixture_of_other_formulas": [{"formula": "C", "share_of_atoms": 0.407}, {"formula": "(NH4)2S", "space_group": "Fm-3m", "share_of_atoms": 0.178, "formation_energy_eV_per_atom": -0.377, "structure_is_from": "OQMD"}, {"formula": "NH4Br", "space_group": "P-43m", "share_of_atoms": 0.167, "formation_energy_eV_per_atom": -0.6, "structure_is_from": "the Materials Project"}, {"formula": "(NH4)2CO3·H2O", "space_group": "Pnma", "share_of_atoms": 0.157, "formation_energy_eV_per_atom": -0.855, "structure_is_from": "OQMD"}, {"formula": "H2O", "space_group": "R-3", "share_of_atoms": 0.056, "formation_energy_eV_per_atom": -1.067, "structure_is_from": "the Materials Project"}, {"formula": "(NH4)2S5", "space_group": "P2_1/c", "share_of_atoms": 0.035, "formation_energy_eV_per_atom": -0.3, "structure_is_from": "the Materials Project"}], "energy_above_that_mixture_meV_per_atom": 284}, "measured": ["Measured at an unlisted temperature: a = 6.105 Å, b = 11.033 Å, c = 12.430 Å, α = 101.17°, β = 91.32° and γ = 104.76° (Jacob et al., Acta Crystallographica E, 2012; COD 2234990). The relaxed volume is 5.9% smaller. In the measured cell, the relaxed fractional coordinates put every atom but H within 0.20 Å of its measured place, and every H within 0.40 Å. A measured place of H is often rough, above all where it was found with X-rays, which hardly see H and put it too near the atom that it is bonded to."], "notes_on_the_results": {"notes": ["DFT reaches this structure both by itself and after a learned potential has taken the relaxation's first steps. No distortion of lower symmetry was looked for, except any that an order of spins or orbitals brings, so the crystal may be unstable against one.", "Its volume ends 6% smaller than in the measured structure from which it began. The calculation leaves out thermal and zero-point expansion.", "The strongest bonds, judged by their lengths, form separate C₁₅H₁₄O₂N₃SBr groups, and the shortest contact between those is H–O at 2.03 Å. Between atoms other than H it is O–N at 2.93 Å.", "No moments survive from a start with parallel spins.", "The band gap is indirect, from a point near k = (0.26, 0.35, 0.1) to the zone-boundary point k = (0.5, −0.5, 0.5). The least direct gap lies at a point near k = (0.45, 0.27, −0.32). Here k is in the reciprocal axes of the conventional cell."]}, "run_times": {"relaxation_and_ground_state": ["The learned potential PET-MAD, first guess at the structure, which DFT may not use (72 atoms): 58 s on 4 vCPUs (Intel Xeon).", "r²SCAN+rVV10 single point, 2 runs (72 atoms, spin-polarised): 21 s (12 k-points) and 26 s (16 k-points) on 16 vCPUs (Intel Xeon).", "r²SCAN+rVV10 relaxation, 4 runs (72 atoms): from 14 s (16 k-points, 2 steps) to 48 s (12 k-points, 17 steps) on 16 vCPUs (Intel Xeon), summing to 2.5 min.", "r²SCAN+rVV10 single point with band energies, 3 runs (72 atoms, 16 k-points): from 26 s (bands at 30 k-points) to 62 s (bands at 90 k-points) on 16 vCPUs (Intel Xeon), summing to 2.0 min.", "Together these used 88 vCPU-minutes."]}}